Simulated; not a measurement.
{"formula": "PrB3O6", "space_group": "C2/c", "property": "electric field gradients and quadrupole couplings", "method": {"name": "r²SCAN", "program": "our DFT code", "known_error": "In our tests on 74 crystals, 83 quadrupole couplings of various elements lay typically 10% from the measured ones, and within 25% four times in five, though small ones can be far off."}, "notes": ["The gradients are for atoms at rest. Vzz is the tensor's principal value of largest size. A coupling is the size of eQVzz/h, for the isotope's tabulated quadrupole moment Q (Stone, IAEA, INDC(NDS)-0833, 2021). A site's number counts its element's sites in the structure's order.", "Any hyperfine field from the 4f moments of Pr is left out.", "The remaining notes are on the crystal's structure and ground state.", "Pr is calculated as trivalent, with its 4f electrons held in the core, so their moment and levels are left out. Its PAW file is pslibrary's, regenerated with an added f projector that was set by agreement with VASP.", "Pr's filled 4f level can really lie above the anions' bands, and narrow the gap greatly.", "The gap in r²SCAN is usually too narrow, unless a real 4f level lies inside it."], "caution": "Some of these results are doubtful; see the notes after them.", "structure": {"cell": {"a": 9.852, "b": 8.141, "c": 6.421, "beta": 126.71}, "sites": [["Pr", "4e", 0, 0.1981, 0.25], ["B", "4e", 0, 0.7787, 0.25], ["B", "8f", 0.2257, 0.4319, 0.0826], ["O", "8f", 0.1025, 0.3122, 0.9915], ["O", "8f", 0.1058, 0.1128, 0.7135], ["O", "8f", 0.2009, 0.414, 0.4998]], "relaxed_in": "r²SCAN", "starting_structure": "a measured one from the Crystallography Open Database"}, "values": {"sites": {"Pr": {"Vzz_1e21_V_per_m2": null}, "B1": {"Vzz_1e21_V_per_m2": -0.177, "asymmetry": 0.91, "Vzz_axis": "at 40° to its shortest bond (to O)", "isotope": "11B", "quadrupole_coupling_size_MHz": 0.174, "highest_NQR_line_MHz": 0.098}, "B2": {"Vzz_1e21_V_per_m2": 2.78, "asymmetry": 0.42, "Vzz_axis": "at 87° to its shortest bond (to O)", "isotope": "11B", "quadrupole_coupling_size_MHz": 2.73, "highest_NQR_line_MHz": 1.4}, "O1": {"Vzz_1e21_V_per_m2": 9.79, "asymmetry": 0.95, "isotope": "17O", "quadrupole_coupling_size_MHz": 6.06, "highest_NQR_line_MHz": 1.62}, "O2": {"Vzz_1e21_V_per_m2": 8.62, "asymmetry": 0.91, "isotope": "17O", "quadrupole_coupling_size_MHz": 5.33, "highest_NQR_line_MHz": 1.43}, "O3": {"Vzz_1e21_V_per_m2": -5.65, "asymmetry": 0.48, "isotope": "17O", "quadrupole_coupling_size_MHz": 3.5, "highest_NQR_line_MHz": 1.01}}}, "ground_state": {"method": "r²SCAN", "program": "our DFT code", "energy_above_hull_meV_per_atom": 0, "magnetic_order_without_4f_moments": "none"}, "notes_on_the_results": {"notes": ["In 10²¹ V/m², Vzz comes out as −11.1 (asymmetry 0.51) at Pr. That isn't given as a value, since the 4f electrons are frozen as a round shell, which leaves out their own gradient.", "By Löwdin's projections, B1's p orbital along the axis of Vzz holds 0.59 electrons, and the two across it 0.58 each on average; B2's p orbital along the axis of Vzz holds 0.49 electrons, and the two across it 0.63 each on average. These counts move charge from anions to cations, so they compare only between sites with like neighbours, and to about 0.03 electron. In our tests an imbalance of under 0.2 electron followed the gradient poorly.", "Where the asymmetry is near 1, Vzz's sign and axis say little."]}, "run_times": {"this_property": ["Our DFT code, r²SCAN single point with electric field gradients (20 atoms, 6×6×6 k-mesh): 6 s on 16 vCPUs (AMD EPYC).", "Our DFT code, r²SCAN single point (20 atoms, 6×6×6 k-mesh): 12 s on 16 vCPUs (AMD EPYC).", "Together these used 4.8 vCPU-minutes."]}}